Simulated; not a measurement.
{"title": "In dissolved in CsCl-type RuSi", "series": ["Guests in CsCl-type RuSi, between the sites", "Guests in CsCl-type RuSi, on the Ru site", "Guests in CsCl-type RuSi, on the Si site", "In in silicides, between the sites", "In in silicides, on a metal's site", "In in silicides, on a non-metal's site"], "method": "Plane-wave PAW DFT in our DFT code, in a neutral periodic cell of the ideal crystal, of fixed size, at 0 K, with no zero-point energy or spin–orbit coupling. The learned potential PET-OMat-S 1.0 proposed starting structures, and gives none of the values. r²SCAN relaxed them with quicker settings: a 2×2×2 k-mesh, a smearing of 0.2 eV, coarser grids, larger cores for a host's late metals, and plane waves that fade out around 390 eV. r²SCAN's energies are single points at those structures, on a 6×6×6 mesh (interpolated from a coarser one) with that cutoff at 450 eV and a search for lower electronic and magnetic states, and are extrapolated from a smearing of 0.1 eV to none. PBEsol, RPBE and optB86b-vdW gave single points on the coarse mesh, with spin only where r²SCAN has moments and with those structures stretched to each one's own lattice, and take r²SCAN's correction for the mesh.", "definitions": "A solution energy is that of putting one guest atom in the crystal, and is positive where that costs energy. The guest comes from body-centred tetragonal In. A removed host atom goes to a reservoir at either of two limits. Each is where the host meets that pure element (hexagonal close-packed Ru; diamond-cubic Si) or, if that comes first, where the other element's vacancies cost nothing. Each method has its own limits, which are named as in r²SCAN. These are outer bounds, which ignore antisites, the host's other compounds and any that the guest would form. A relaxation volume is by how much the defect would swell a free crystal, from the cell's pressure. The strain energy is roughly what that swelling would take off the solution energy, and hasn't been taken off. A route's highest saddle includes the making of any vacancy, and so is its activation energy in equilibrium, along its easiest direction. Routes and sites that aren't listed aren't compared, and may be lower.", "known_errors": "These solution energies haven't been checked against measurements. Interstitials' barriers in compounds haven't been checked against measurements. In compounds, activation energies were on average 51% off the measured ones, and 9 of 10 were too high. That misses our mark for the values. In tests, a final mesh 1.6 times as dense moved 9 solution energies by 0.03 eV on average (0.9% of their size, and 0.06 eV at most). Cells of twice the size moved 15 solution energies by 0.05 eV on average (1.4% of their size, and 0.19 eV at most). VASP in our DFT code's place moved 9 solution energies by 0.01 eV on average (0.3% of their size, and 0.03 eV at most).", "doubts": ["Some of these results are doubtful; see the notes after them."], "host": {"name": "CsCl-type RuSi", "structure": "CsCl type", "space_group": "Pm-3m (221)", "r²SCAN lattice constants, Å": [2.914, 2.914, 2.914], "r²SCAN bulk modulus, GPa": 279, "supercell": "108 sites, at least 12.36 Å from their images", "formation energy, eV per atom": {"r²SCAN": -0.65, "PBEsol": -0.71, "RPBE": -0.6, "optB86b-vdW": -0.59}, "r²SCAN mean Bader charges, e": {"Ru": -0.78, "Si": 0.78}, "r²SCAN chemical potentials, in eV from the pure elements'": {"Si-rich": {"Ru": -1.3, "Si": 0.0}}}, "sites": {"on the Ru site": {"solution energy, eV": {"against pure Ru": {"r²SCAN": 5.62, "PBEsol": 5.23, "RPBE": 5.21, "optB86b-vdW": 5.16}, "Ru-rich (where Si vacancies cost nothing)": {"r²SCAN": 4.59, "PBEsol": 4.72, "RPBE": 4.48, "optB86b-vdW": 4.59}, "Si-rich": {"r²SCAN": 4.32, "PBEsol": 3.8, "RPBE": 4.01, "optB86b-vdW": 3.99}}, "agreement": "r²SCAN, PBEsol, RPBE and optB86b-vdW put its value against pure Ru from 5.16 to 5.62 eV, a spread of 8% of r²SCAN's value.", "in r²SCAN": {"guest's nearest atoms' distances, Å": {"Si": [2.66, 2.66, 2.66, 2.66, 2.66, 2.67, 2.67, 2.67], "Ru": [2.91, 2.91, 2.91, 2.91, 2.91, 2.91]}, "guest's Bader charge, e": 0.55, "guest's Bader volume, Å³": 13.5, "guest's moment, μB": 0.0, "relaxation volume, Å³": 11.0, "those distances in the perfect crystal, Å": {"Si": [2.52, 2.52, 2.52, 2.52, 2.52, 2.52, 2.52, 2.52], "Ru": [2.91, 2.91, 2.91, 2.91, 2.91, 2.91]}, "guest's distance from the site, Å": 0.0, "largest move of a host atom, Å": 0.14, "strain energy of the fixed cell, eV": 0.08, "atoms around the guest (x y z from it, Å)": "Si -1.54 -1.54 -1.54; Si 1.54 1.54 1.53; Si 1.54 -1.54 1.53; Si -1.54 -1.54 1.53; Si -1.54 1.54 1.53; Si 1.54 -1.54 -1.54; Si -1.54 1.54 -1.54; Si 1.54 1.54 -1.54; Ru 0.00 0.00 2.91; Ru 0.00 0.00 -2.91; Ru -2.91 0.00 0.00; Ru 0.00 -2.91 0.00; Ru 2.91 0.00 0.00; Ru 0.00 2.91 0.00"}}, "on the Si site": {"solution energy, eV": {"against pure Si": {"r²SCAN": 1.86, "PBEsol": 2.18, "RPBE": 2.15, "optB86b-vdW": 1.98}, "Ru-rich (where Si vacancies cost nothing)": {"PBEsol": 1.26, "RPBE": 1.68, "optB86b-vdW": 1.38}, "Si-rich": {"r²SCAN": 1.86, "PBEsol": 2.18, "RPBE": 2.15, "optB86b-vdW": 1.98}}, "in r²SCAN": {"guest's nearest atoms' distances, Å": {"Ru": [2.62, 2.62, 2.62, 2.62, 2.62, 2.62, 2.62, 2.62], "Si": [2.94, 2.94, 2.94, 2.94, 2.94, 2.94]}, "guest's Bader charge, e": 0.79, "guest's Bader volume, Å³": 12.0, "guest's moment, μB": 0.0, "relaxation volume, Å³": 7.7, "those distances in the perfect crystal, Å": {"Ru": [2.52, 2.52, 2.52, 2.52, 2.52, 2.52, 2.52, 2.52], "Si": [2.91, 2.91, 2.91, 2.91, 2.91, 2.91]}, "guest's distance from the site, Å": 0.0, "largest move of a host atom, Å": 0.1, "strain energy of the fixed cell, eV": 0.04, "atoms around the guest (x y z from it, Å)": "Ru 1.51 -1.52 -1.51; Ru -1.52 -1.51 -1.51; Ru 1.51 1.51 -1.51; Ru -1.52 -1.51 1.51; Ru -1.51 1.51 1.51; Ru 1.51 -1.51 1.51; Ru -1.51 1.52 -1.51; Ru 1.51 1.51 1.51; Si 0.00 0.00 -2.94; Si 2.94 0.00 0.00; Si 0.00 0.00 2.94; Si 0.00 -2.94 0.00; Si 0.00 2.94 0.00; Si -2.94 0.00 0.00"}}, "added, as an interstitial": {"solution energy, eV": {"r²SCAN": 8.09, "PBEsol": 8.09, "RPBE": 7.62, "optB86b-vdW": 7.59}, "agreement": "r²SCAN, PBEsol, RPBE and optB86b-vdW put it from 7.59 to 8.09 eV, a spread of 6% of r²SCAN's value.", "in r²SCAN": {"form": "The guest is on a site of Si, 0.12 Å from its centre. An atom of Si (2.7 Å from the guest) lies off the sites, 2.12 Å from an atom of Si.", "guest's nearest atoms' distances, Å": {"Ru": [2.65, 2.65, 2.66, 2.66, 2.68, 2.68, 2.7, 2.7], "Si": [2.75, 2.8, 2.99, 3.0, 3.0, 3.01, 3.01]}, "guest's moment, μB": 0.0, "relaxation volume, Å³": 31.9, "atoms around the guest (x y z from it, Å)": "Ru -1.41 1.61 1.57; Ru -1.41 1.61 -1.57; Ru 1.63 -1.45 -1.53; Ru 1.63 -1.45 1.53; Ru 1.58 1.56 1.50; Ru 1.58 1.56 -1.50; Ru -1.27 -1.43 -1.91; Ru -1.27 -1.43 1.91; Si -2.37 -1.40 0.00; Si 0.03 -2.80 0.00; Si 2.99 0.04 0.00; Si 0.10 3.00 0.00; Si -2.93 0.66 0.00; Si 0.14 0.11 -3.01; Si 0.14 0.11 3.01", "strain energy of the fixed cell, eV": 0.66}}}, "compared": {"Ru-rich (where Si vacancies cost nothing)": {"lowest of these sites": {"r²SCAN": "Si site", "PBEsol": "Si site", "RPBE": "Si site", "optB86b-vdW": "Si site"}, "each route's highest saddle over the guest on its lowest site, or in a pair with a vacancy where that lies lower, eV": {"as an interstitial": {"r²SCAN": 10.01, "PBEsol": 10.08, "RPBE": 9.21, "optB86b-vdW": 9.42}, "by Ru vacancies": {"r²SCAN": 6.96, "PBEsol": 8.27, "RPBE": 6.84, "optB86b-vdW": 7.56}, "by Si vacancies": {"r²SCAN": 2.44, "PBEsol": 2.34, "RPBE": 2.09, "optB86b-vdW": 2.14}}, "such a pair's depth under the lowest site, with its vacancy paid for and with no clusters, eV": {"on Si sites": {"r²SCAN": 0.05, "PBEsol": 0.12, "RPBE": 0.17, "optB86b-vdW": 0.16}}, "lowest of these routes": {"r²SCAN": "by Si vacancies", "PBEsol": "by Si vacancies", "RPBE": "by Si vacancies", "optB86b-vdW": "by Si vacancies"}}, "Si-rich": {"lowest of these sites": {"r²SCAN": "Si site", "PBEsol": "Si site", "RPBE": "Si site", "optB86b-vdW": "Si site"}, "each route's highest saddle over the guest on its lowest site, eV": {"as an interstitial": {"r²SCAN": 9.69, "PBEsol": 9.05, "RPBE": 8.57, "optB86b-vdW": 8.65}, "by Ru vacancies": {"r²SCAN": 6.11, "PBEsol": 5.39, "RPBE": 5.26, "optB86b-vdW": 5.59}, "by Si vacancies": {"r²SCAN": 2.66, "PBEsol": 3.15, "RPBE": 2.39, "optB86b-vdW": 2.58}}, "lowest of these routes": {"r²SCAN": "by Si vacancies", "PBEsol": "by Si vacancies", "RPBE": "by Si vacancies", "optB86b-vdW": "by Si vacancies"}}}, "notes_on_the_results": {"doubts": ["In r²SCAN the guest and a vacancy on the Ru sites still attract by 0.49 eV when 5.05 Å apart. If that comes from the cell's size, that site's solution, binding and activation energies are off by up to as much.", "The route by Ru vacancies has doubts, which its own record lists."]}, "run_times": ["r²SCAN relaxation of the perfect supercell, in our DFT code (108 atoms): 90 s on 16 vCPUs (Intel Xeon).", "r²SCAN single points at the full cutoff, on the fine mesh with a search for lower electronic states, and on the coarse mesh, in our DFT code, 6 runs (108 to 109 atoms): 42 to 54 s each on one H100.", "single points in PBEsol, RPBE, optB86b-vdW, in our DFT code, 4 runs (108 to 109 atoms): 9 to 18 s each on one H100.", "relaxations of a reference crystal or molecule in each functional, in our DFT code, 8 runs (2 to 8 atoms): 6 to 18 s each on 8 vCPUs (AMD EPYC).", "a search for single sites' forms with the learned potential PET-OMat-S 1.0, which only proposes structures, 2 runs (108 atoms): 39 to 40 s each on 4 vCPUs (AMD EPYC).", "r²SCAN relaxations of one site, in our DFT code, 2 runs (108 atoms): 40 to 47 s each on 8 vCPUs (AMD EPYC 9755).", "a search for forms and paths with the learned potential PET-OMat-S 1.0, which only proposes structures, 2 runs (109 atoms): 5,320 to 6,466 s each on 8 vCPUs (AMD EPYC).", "a stretch of the search for the lowest path, which is many r²SCAN relaxations and elastic bands, in our DFT code, 2 runs (109 atoms): 858 to 1,412 s each on one H100.", "a search for forms and paths with the learned potential PET-MAD-S 1.6, which only proposes structures (109 atoms): 7,882 s on 8 vCPUs (Intel Xeon)."]}